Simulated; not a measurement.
{"formula": "Ca2MnAs2", "space_group": "Ibam", "property": "orbital make-up of the electronic states", "method": {"name": "r²SCAN, with Löwdin's projections of the states", "program": "our DFT code", "known_error": "In our tests on 61 crystals, our DFT code and VASP agreed within 0.05 eV on a centre and 1 point on a share nine times in ten, but another choice of orbitals often changes a share by 10 to 60% of itself, and typically moves a centre by 0.1 eV, or by 0.3 for an early metal's d and 0.7 for a metal's p."}, "notes": ["Our DFT code projects the states on free atoms' orbitals, made orthogonal by Löwdin's method, and our own script averages over energy, so counts and shares are approximate.", "A shell's centre is the mean energy of the middle 80% of its filled states, over all its element's atoms, and its marks are the means around their 10% and 90% points. Its count includes its share of the bonds, so a formally empty shell has one too.", "Energies are from the valence-band top, and states are counted down to −12 eV, or −17 for As 4s and As 4p. A shell may have gaps between its marks, so its centre is a mean and needn't be a level. Weight in a distant band can pull a mark far out, and the centre too.", "The shares of the highest filled and the lowest empty state are means over any states that are degenerate with them. Those within 0.3 eV can differ, since a flatter band nearby can outweigh that state.", "The rest of the states lies in shells that aren't named, such as most elements' outer s, or in no orbital, as between the atoms. Most metals' empty p shells aren't projected on, so their neighbours' counts and shares take in part of that weight.", "The empty d shell of Ca is projected on for the shares, and not for the counts.", "The d shell of Ca is wide enough to take in part of the neighbours' states, so its weight in the filled states can be too high.", "The remaining notes are on the crystal's structure and ground state.", "r²SCAN can choose the wrong magnetic order, or give one to a crystal that really has none."], "caution": "The crystal's structure or ground state is in some doubt; see the notes after the results.", "structure": {"cell": {"a": 6.591, "b": 12.15, "c": 6}, "sites": [["Ca", "8j", 0.1796, 0.3583, 0], ["Mn", "4a", 0, 0, 0.25], ["As", "8j", 0.2259, 0.1148, 0]], "relaxed_in": "r²SCAN", "starting_structure": "a calculated one from the Alexandria database"}, "values": {"filled_shells": {"Mn 3d": {"electrons_per_atom": 5.6, "centre_eV": -2.76, "lower_mark_eV": -3.7, "upper_mark_eV": -0.8}, "As 4s": {"electrons_per_atom": 1.8, "centre_eV": -10.14, "lower_mark_eV": -10.6, "upper_mark_eV": -8.5}, "As 4p": {"electrons_per_atom": 4.8, "centre_eV": -1.95, "lower_mark_eV": -3.7, "upper_mark_eV": -0.5}}, "shares_within_0.3_eV_of_the_valence_band_top_percent": {"As 4p": 61, "Mn 3d": 23, "Ca 3d": 13, "the rest": 3}, "shares_within_0.3_eV_of_the_conduction_band_bottom_percent": {"Ca 3d": 48, "Mn 3d": 35, "As 4p": 5, "the rest": 12}, "shares_of_the_highest_filled_state_percent": {"As 4p": 52, "Mn 3d": 38, "Ca 3d": 8, "the rest": 2}, "shares_of_the_lowest_empty_state_percent": {"Ca 3d": 66, "Mn 3d": 19, "As 4p": 6, "the rest": 9}}, "ground_state": {"method": "r²SCAN", "program": "our DFT code", "energy_above_hull_meV_per_atom": 0, "magnetic_order": "antiferromagnetic"}, "notes_on_the_results": {"notes": ["The remaining notes are on the crystal's structure and ground state.", "Without a U, the gap in r²SCAN of a compound with moments on an open d shell can be several times too narrow."]}, "run_times": {"this_property": ["Our DFT code, r²SCAN single point with density of states, 2 runs (20 atoms, 5×5×5 k-mesh, 11×11×11 k-mesh for the density of states, spin-polarised): 3.5 min each on 16 vCPUs (AMD EPYC).", "Of these, the runs added for the analysis of the shells (methods run: r²SCAN) used 57 vCPU-minutes.", "Of these, the runs added for the analysis of the band edges (methods run: r²SCAN) used 56 vCPU-minutes.", "A calculation may also rest on runs that weren't added for it."]}}